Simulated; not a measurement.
{"formula": "La4Rh8P9", "space_group": "Cmcm", "property": "optical response and colour of a metal", "method": {"name": "r²SCAN", "program": "dft", "known_error": "In our tests on 21 metals, its reflectance near 633 nm missed the measured one by 4 percentage points in the median, but by 19 to 28 in copper, TiN and AuAl₂, and in an earlier test by 38 in VN."}, "notes": ["The spectrum is that of independent particles, without local fields or spin–orbit coupling. The free electrons' damping isn't calculated, but taken as 0.1 eV. The transitions between bands are smeared by 0.1 eV, and their lifetimes, which would smooth peaks and dips, are left out.", "A reflectance is a flat surface's at normal incidence, and the colour is that of its mirror reflection in daylight. They and ε are means over polarisations. The film is free-standing and has that mean ε, and the sunlight is AM1.5G. The sphere is far smaller than the wavelength, and a value for a range is a mean over photon energy.", "r²SCAN misplaces the f levels of La, so the transitions from or to them are unreliable.", "The lowest plasmon is taken as the first energy at which ε₁ rises through zero with an ε₂ under 2, or under 5 if that zero is sharp. The strongest peak of energy loss can lie far higher. Over 8 eV ε₁ often grazes zero, so the plasmon can be many eV wide, and another zero could have counted. Its energy hasn't been tested against measurement."], "values": {"unscreened_plasma_energy_of_free_electrons_eV": 1.92, "least_unscreened_plasma_energy_over_polarisations_eV": 1.3, "polarisation_of_plasmon_and_onset": "along c", "lowest_plasmon_eV": 18.21, "interband_onset_eV": null, "reflectance_percent": {"450 nm": 44, "550 nm": 46, "633 nm": 47, "650 nm": 47}, "permittivity_at_633_nm": {"ε1": 5.0, "ε2": 17}, "interband_ε2": {"0.5 eV": 45, "0.75 eV": 23, "1 eV": 22, "1.25 eV": 24, "1.5 eV": 25, "2 eV": 16, "3 eV": 13, "5 eV": 9.1}, "colour_CIELAB": {"L*": 74, "a*": 0, "b*": 2, "C*": 2}, "sunlight_absorbed_by_an_opaque_piece_percent": 50, "daylight_through_a_10_nm_film_percent": 27, "width_of_hyperbolic_range_eV": 0.0, "absorption_of_a_small_sphere_in_water_um2_per_um3": {"400 to 700 nm": 14, "700 to 1350 nm": 5.0}, "mean_interband_ε2_from_800_to_2500_nm": 25}, "structure": {"cell": {"a": 13.069, "b": 19.027, "c": 5.789}, "sites": [["La", "4c", 0, 0.1115, 0.25], ["La", "4c", 0, 0.6398, 0.25], ["La", "8g", 0.2252, 0.3644, 0.25], ["Rh", "4c", 0, 0.2914, 0.25], ["Rh", "4c", 0, 0.8159, 0.25], ["Rh", "8e", 0.1807, 0, 0], ["Rh", "8e", 0.3944, 0, 0], ["Rh", "8g", 0.2433, 0.6968, 0.25], ["P", "4c", 0, 0.4272, 0.25], ["P", "8g", 0.0798, 0.9362, 0.25], ["P", "8g", 0.2176, 0.5705, 0.25], ["P", "16h", 0.1242, 0.2408, 0.5021]], "relaxed_in": "r²SCAN", "starting_structure": "a measured one from the Crystallography Open Database"}, "ground_state": {"method": "r²SCAN", "program": "dft", "energy_above_hull_meV_per_atom": 0, "magnetic_order": "none"}, "notes_on_the_results": {"notes": ["The free electrons' plasma energy is 1.92 eV (2.0 along a, 1.3 along b and 2.3 along c). The plasmon is given for light polarised along c, where the crystal conducts best. That polarisation's ε₁ first rises through zero at 0.76 eV, but with an ε₂ of 25 that is too damped to count as a plasmon. The lowest zero that is sharp, or has little loss, is the plasmon at 18.21 eV.", "For light polarised along c, the ε₂ of the transitions between bands is already over 1 at 0.3 eV, the lowest energy that is looked at, so no onset is given. A clear window, in which it stays under 1 just above the plasmon, is looked for only where the plasmon lies under 5 eV.", "At 633 nm, depending on the polarisation, it reflects 44% along a, 47% along b and 49% along c, a contrast of 5 points.", "The absorption of a small sphere of it in water has no strong, clear peak between 0.5 and 5 eV, but rises to 47 μm² per μm³ by 5 eV. The sphere's plasmon needs ε₁ near −3.5 and a small ε₂.", "From 6.91 eV to 7.64 eV, ε₁ is negative for one polarisation and positive for another, and that is the widest of several such stretches. But to count as hyperbolic it has to be larger in size than ε₂ in both, and no such range is 0.05 eV wide. Within that stretch it comes nearest at 7.28 eV, where ε is −0.44 + 7.1i along a, 0.16 + 6.5i along b and −0.68 + 6.7i along c."]}, "run_times": {"this_property": ["r²SCAN single point with independent-particle optics (42 atoms, 96 k-points, 387 empty bands): 4.1 h on 16 vCPUs (AMD EPYC)."]}}